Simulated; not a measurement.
{"formula": "K2CrBr4", "space_group": "P4/mmm", "property": "electric field gradients and quadrupole couplings", "method": {"name": "r²SCAN+U+rVV10 (U = 1 eV on Cr)", "program": "dft", "known_error": "In our tests on 74 crystals, none a known magnet or with a U, 83 quadrupole couplings lay typically 10% from the measured ones, but small ones can be far off, and in four salts with nearly degenerate d orbitals Fe's Mössbauer splittings were mostly 1.6 to 3 times too large."}, "notes": ["The gradients are for atoms at rest. Vzz is the tensor's principal value of largest size. A coupling is the size of eQVzz/h, for the isotope's tabulated quadrupole moment Q (Stone, IAEA, INDC(NDS)-0833, 2021).", "The gradients are those of the magnetic state, whose order, uneven filling of the orbitals or slight distortion can give a site a gradient or an asymmetry that the structure's symmetry forbids. Where it makes a site's atoms differ, the largest is given. An NQR line leaves out the hyperfine field of that order, which would split it.", "The remaining notes are on the crystal's structure and ground state.", "In our tests on five chlorides and bromides, the gap in r²SCAN with a U was up to 1.5 eV too narrow.", "r²SCAN+U+rVV10 can choose the wrong magnetic order, or give one to a crystal that really has none."], "caution": "The crystal's structure or ground state is in some doubt; see the notes after the results.", "structure": {"cell": {"a": 7.514, "c": 4.151}, "sites": [["K", "2e", 0, 0.5, 0.5], ["Cr", "1a", 0, 0, 0], ["Br", "4j", 0.2361, 0.2361, 0]], "relaxed_in": "r²SCAN+U+rVV10 (U = 1 eV on Cr)", "starting_structure": "a calculated one, made by putting other elements into a structure from the Materials Project or the Crystallography Open Database and relaxing it with the learned potential PET-OMat"}, "values": {"sites": {"K": {"Vzz_1e21_V_per_m2": 0.108, "asymmetry": 0.54, "isotope": "39K", "quadrupole_coupling_size_MHz": 0.157, "highest_NQR_line_MHz": 0.082}, "Cr": {"Vzz_1e21_V_per_m2": 1.63, "asymmetry": 0.0, "isotope": "53Cr", "quadrupole_coupling_size_MHz": 5.91, "highest_NQR_line_MHz": 2.95}, "Br": {"Vzz_1e21_V_per_m2": 16.8, "asymmetry": 0.32, "Vzz_axis": "at right angles to c (towards a neighbouring Cr)", "isotope": "79Br", "quadrupole_coupling_size_MHz": 125, "highest_NQR_line_MHz": 63.7}}}, "ground_state": {"method": "r²SCAN+U+rVV10", "program": "dft", "energy_above_hull_meV_per_atom": 29, "magnetic_order": "antiferromagnetic"}, "notes_on_the_results": {"notes": ["By Löwdin's projections, Br's p orbital along the axis of Vzz holds 1.76 electrons, and the two across it 1.93 each on average. These counts move charge from anions to cations, so they compare only between sites with like neighbours, and to about 0.03 electron. In our tests an imbalance of under 0.2 electron followed the gradient poorly.", "The remaining notes are on the crystal's structure and ground state.", "The electrons with a U may settle in several states, and this is the lowest that a search found in this cell."]}, "run_times": {"this_property": ["r²SCAN+U+rVV10 single point with electric field gradients (14 atoms, 96 k-points, spin-polarised): 18 s on 16 vCPUs (AMD EPYC).", "r²SCAN+U+rVV10 single point (14 atoms, 96 k-points, spin-polarised): 20 s on 16 vCPUs (Intel Xeon).", "Together these used 10 vCPU-minutes."]}}